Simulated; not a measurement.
{"formula": "NaAg(BF4)2", "space_group": "R-3", "property": "spin–orbit splittings at the band edges", "method": {"name": "r²SCAN with spin–orbit coupling", "program": "dft", "known_error": "In our tests on 11 semiconductors with no atom heavier than tellurium, r²SCAN's split-off energies were typically 5% under the measured ones (in Carrier and Wei, arXiv:cond-mat/0403409), while its gaps are usually too narrow, and its spin splittings have had only one test against measurement (Sakano et al., arXiv:1205.3005)."}, "notes": ["The bands, and so the gap, were made self-consistent with spin–orbit coupling, with no atom moved.", "The crystal has an inversion, which with time reversal keeps every level twofold, so no band's spins are split.", "Coordinates of k are in the reciprocal axes of the conventional cell.", "The remaining notes are on the crystal's structure and ground state.", "r²SCAN puts Cu's and Ag's filled d levels too high, so such a compound's gap is typically 1 to 2 eV too narrow, and can close."], "structure": {"cell": {"a": 5.031, "c": 18.737}, "sites": [["Na", "3a", 0, 0, 0], ["Ag", "3b", 0, 0, 0.5], ["B", "6c", 0, 0, 0.264], ["F", "6c", 0, 0, 0.3385], ["F", "18f", 0.0358, 0.4655, 0.4276]], "relaxed_in": "r²SCAN", "starting_structure": "a calculated one from the Alexandria database"}, "values": {"r²SCAN_gap_without_the_coupling_eV": 4.46, "r²SCAN_gap_with_the_coupling_eV": 4.33, "valence_top_at": "zone-boundary point k = (0, 0, 1.5)", "conduction_bottom_at": "Γ", "valence_spin_splitting_meV": 0, "valence_spin_splitting_coefficient_α_eV_Å": 0, "conduction_spin_splitting_meV": 0, "conduction_spin_splitting_coefficient_α_eV_Å": 0}, "ground_state": {"method": "r²SCAN", "program": "dft", "energy_above_hull_meV_per_atom": 22, "magnetic_order": "none"}, "notes_on_the_results": {"notes": ["Without the coupling, neither edge is a threefold level that lies clear of the other bands, so no split-off energy is given."]}, "run_times": {"this_property": ["r²SCAN+SOC single point with band energies (12 atoms, 81 k-points, with a search for the band edges over many further k-points): 9 s on 16 vCPUs (Intel Xeon)."]}}